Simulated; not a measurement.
{"formula": "MgPd5Cu4", "space_group": "P4/mmm", "property": "plasma frequency and Fermi velocity", "method": {"name": "r²SCAN", "program": "The DFT code and BoltzTraP2 26.3.1", "known_error": "In our tests on 28 metals, its plasma frequencies missed the measured ones by 13% in the median and were mostly too high, most of all in the magnets Fe and FeSn, at 1.7 and 2.6 times the measured."}, "notes": ["BoltzTraP2 interpolated the bands from 156 irreducible k-points. The sums over the Fermi surface are at 300 K, without spin–orbit coupling. The plasma frequency is Drude's, unscreened. All electrons are taken to have one mean free path λ, which isn't calculated. Correlations that make electrons heavier are left out."], "structure": {"cell": {"a": 3.032, "c": 14.838}, "sites": [["Mg", "1a", 0, 0, 0], ["Pd", "1d", 0.5, 0.5, 0.5], ["Pd", "2h", 0.5, 0.5, 0.1083], ["Pd", "2h", 0.5, 0.5, 0.3043], ["Cu", "2g", 0, 0, 0.2084], ["Cu", "2g", 0, 0, 0.4025]], "relaxed_in": "r²SCAN", "starting_structure": "a calculated one from the Alexandria database"}, "values": {"plasma_frequency_eV": 5.49, "rms_fermi_velocity_1e5_m_per_s": 7.98, "resistivity_times_mean_free_path_1e-16_ohm_m2": 13.3, "lowest_plasma_frequency_eV": 4.96, "highest_plasma_frequency_eV": 5.74, "resistivity_times_mean_free_path_along_best_axis_1e-16_ohm_m2": 12.2, "resistivity_times_mean_free_path_along_worst_axis_1e-16_ohm_m2": 16.3}, "ground_state": {"method": "r²SCAN", "program": "dft", "energy_above_hull_meV_per_atom": 16, "magnetic_order": "none"}, "notes_on_the_results": {"notes": ["The plasma frequency is 5.74 eV in the ab plane and 4.96 along c, with a root mean square of 5.49. On their own k-mesh, these sums have 0.25 states per eV and atom at the Fermi level.", "The resistivity times λ is 12.2 × 10⁻¹⁶ Ω m² in the ab plane and 16.3 along c, with a harmonic mean of 13.3."]}, "run_times": {"this_property": ["r²SCAN single point with band energies (10 atoms, 324 k-points, bands at 70 k-points): 20 s on 4 vCPUs (AMD EPYC).", "r²SCAN single point with band energies, 2 runs (10 atoms, 324 k-points): 10 s (bands at 156 k-points) and 19 s (bands at 320 k-points) on 16 vCPUs (AMD EPYC).", "BoltzTraP2, band interpolation and Boltzmann transport, 2 runs (10 atoms, 9 bands): 10 s (156 irreducible k-points) and 14 s (70 irreducible k-points) on 4 vCPUs (AMD EPYC).", "Together these used 11 vCPU-minutes."]}}